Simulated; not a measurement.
{"formula": "YMg2Ga6", "space_group": "P6/mmm", "property": "plasma frequency and Fermi velocity", "method": {"name": "r²SCAN", "program": "The DFT code and BoltzTraP2 26.3.1", "known_error": "In our tests on 28 metals, its plasma frequencies missed the measured ones by 13% in the median and were mostly too high, most of all in the magnets Fe and FeSn, at 1.7 and 2.6 times the measured."}, "notes": ["BoltzTraP2 interpolated the bands from 266 irreducible k-points. The sums over the Fermi surface are at 300 K, without spin–orbit coupling. The plasma frequency is Drude's, unscreened. All electrons are taken to have one mean free path λ, which isn't calculated. Correlations that make electrons heavier are left out."], "values": {"plasma_frequency_eV": 6.34, "rms_fermi_velocity_1e5_m_per_s": 9.6, "resistivity_times_mean_free_path_1e-16_ohm_m2": 12.6, "lowest_plasma_frequency_eV": 6.11, "highest_plasma_frequency_eV": 6.79, "resistivity_times_mean_free_path_along_best_axis_1e-16_ohm_m2": 10.7, "resistivity_times_mean_free_path_along_worst_axis_1e-16_ohm_m2": 13.8}, "structure": {"cell": {"a": 7.633, "c": 3.375}, "sites": [["Y", "1a", 0, 0, 0], ["Mg", "2c", "1/3", "2/3", 0], ["Ga", "6k", 0.3375, 0, 0.5]], "relaxed_in": "r²SCAN", "starting_structure": "a calculated one from the Alexandria database"}, "ground_state": {"method": "r²SCAN", "program": "dft", "energy_above_hull_meV_per_atom": 85, "magnetic_order": "none"}, "notes_on_the_results": {"notes": ["The plasma frequency is 6.11 eV in the ab plane and 6.79 along c, with a root mean square of 6.34. On their own k-mesh, these sums have 0.32 states per eV and atom at the Fermi level.", "The resistivity times λ is 13.8 × 10⁻¹⁶ Ω m² in the ab plane and 10.7 along c, with a harmonic mean of 12.6."]}, "run_times": {"this_property": ["r²SCAN single point with band energies, 2 runs (9 atoms, 300 k-points): 14 s (bands at 56 k-points) and 16 s (bands at 120 k-points) on 4 vCPUs (AMD EPYC).", "r²SCAN single point with band energies, 3 runs (9 atoms, 300 k-points): from 8 s (bands at 266 k-points) to 13 s (bands at 320 k-points) on 16 vCPUs (AMD EPYC), summing to 31 s.", "BoltzTraP2, band interpolation and Boltzmann transport, 3 runs (9 atoms, 6 bands): from 11 s (56 irreducible k-points) to 12 s (266 irreducible k-points) on 4 vCPUs (AMD EPYC), summing to 35 s.", "Together these used 13 vCPU-minutes."]}}